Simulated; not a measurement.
{"formula": "VCr2Co5", "space_group": "I4/mmm", "property": "electric field gradients and quadrupole couplings", "method": {"name": "r²SCAN", "program": "dft", "known_error": "In our tests on 74 crystals, none a known magnet or with a U, 83 quadrupole couplings lay typically 10% from the measured ones, but small ones can be far off, and in four salts with nearly degenerate d orbitals Fe's Mössbauer splittings were mostly 1.6 to 3 times too large."}, "notes": ["The gradients are for atoms at rest. Vzz is the tensor's principal value of largest size. A coupling is the size of eQVzz/h, for the isotope's tabulated quadrupole moment Q (Stone, IAEA, INDC(NDS)-0833, 2021). A site's number counts its element's sites in the structure's order.", "The gradients are those of the magnetic state, whose order, uneven filling of the orbitals or slight distortion can give a site a gradient or an asymmetry that the structure's symmetry forbids. Where it makes a site's atoms differ, the largest is given. An NQR line leaves out the hyperfine field of that order, which would split it.", "The remaining notes are on the crystal's structure and ground state.", "r²SCAN puts the magnetic metals Cr, Fe and Co too low in energy beside many of their compounds, so one that has been made can seem unstable, most of all where that element is among its competing phases.", "r²SCAN can give a metal moments that are too large, or that the real one lacks, and can choose the wrong order."], "caution": "Some of these results are doubtful; see the notes after them.", "values": {"sites": {"V": {"Vzz_1e21_V_per_m2": -0.01}, "Cr": {"Vzz_1e21_V_per_m2": -2.65, "asymmetry": 0.0, "isotope": "53Cr", "quadrupole_coupling_size_MHz": 9.63, "highest_NQR_line_MHz": 4.81}, "Co1": {"Vzz_1e21_V_per_m2": -2.11, "asymmetry": 0.0, "isotope": "59Co", "quadrupole_coupling_size_MHz": 21.4, "highest_NQR_line_MHz": 4.59}, "Co2": {"Vzz_1e21_V_per_m2": 2.89, "asymmetry": 0.94, "isotope": "59Co", "quadrupole_coupling_size_MHz": 29.4, "highest_NQR_line_MHz": 5.69}}}, "structure": {"cell": {"a": 3.535, "c": 14.796}, "sites": [["V", "2a", 0, 0, 0], ["Cr", "4e", 0, 0, 0.2531], ["Co", "2b", 0, 0, 0.5], ["Co", "8g", 0, 0.5, 0.1183]], "relaxed_in": "r²SCAN", "starting_structure": "a calculated one from the Alexandria database"}, "ground_state": {"method": "r²SCAN", "program": "dft", "energy_above_hull_meV_per_atom": 124, "magnetic_order": "antiferromagnetic", "kind_of_order_is_decided_in_this_method": false}, "notes_on_the_results": {"notes": ["At V, a coarser mesh of k-points changes the gradient by 384%.", "By Löwdin's projections, V's d orbitals hold 3.99 electrons, and dxy + dx²−y² − (dxz + dyz)/2 − dz² is −0.02, with z along the axis of Vzz. These counts move charge from anions to cations, so they compare only between sites with like neighbours, and to about 0.03 electron. A positive imbalance makes Vzz more positive, but uneven p orbitals, which aren't counted, often outweigh it.", "At Cr, Co1 and Co2, a coarser mesh of k-points may change the gradient by up to a quarter, or by 0.04 × 10²¹ V/m² where it is small.", "At V the asymmetry comes out as 0.00, with Vzz along c, and 51V's coupling and highest NQR line as 0.0074 and 0.0016 MHz. Only Vzz is given as a value, and it shows only that the gradient is near zero, since in a metal so small a one may be mostly the k-mesh's noise.", "Where the asymmetry is near 1, Vzz's sign and axis say little.", "The remaining notes are on the crystal's structure and ground state.", "The magnetic order is undecided, since the lowest states are too close to rank with confidence."]}, "run_times": {"this_property": ["r²SCAN single point with electric field gradients, 2 runs (16 atoms, spin-polarised): 63 s (484 k-points) and 1.9 min (972 k-points) on 16 vCPUs (AMD EPYC).", "r²SCAN single point (16 atoms, 512 k-points, spin-polarised): 74 s on 16 vCPUs (AMD EPYC).", "Together these used 67 vCPU-minutes."]}}